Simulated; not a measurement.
{"formula": "Rh", "space_group": "Fm-3m", "property": "the elastic constants, and the bulk, shear and Young's moduli, in a hybrid", "method": {"name": "small strains in a hybrid, starting from the crystal as relaxed in r²SCAN0", "program": "dft", "run_in": "r²SCAN0", "as_run": ["The DFT code strained the relaxed crystal in r²SCAN0. Its stresses are corrected for a coarse k-mesh by runs of r²SCAN. r²SCAN has next to no gap there, so that correction is rough. With unscreened exchange a metal's shear constants may be further off."], "in_general": "The crystal is strained slightly along each independent direction, in the hybrid that relaxed it and its own magnetic order. Each cell's atoms are relaxed on a coarse k-mesh, and r²SCAN's change of stress on a fine one corrects for that, except in a magnetic or correlated insulator, or where a strain nearly closes r²SCAN's gap. The moduli are Hill's means at 0 K. The DFT code relaxes the crystal and each strained cell's atoms, and gives the stresses. Our own scripts combine them and fit the constants."}, "caution": "Some of these results are doubtful; see the notes after them.", "values": {"bulk_modulus_in_GPa": 310, "shear_modulus_in_GPa": 187, "Young's_modulus_in_GPa": 467}, "structure": {"cell": {"a": 3.764}, "sites": [["Rh", "4a", 0, 0, 0]], "relaxed_in": "r²SCAN0", "starting_structure": "a measured one from the Crystallography Open Database"}, "notes_on_the_results": {"notes": ["The DFT code strained the relaxed crystal in r²SCAN0. Its stresses are corrected for a coarse k-mesh by runs of r²SCAN. r²SCAN has next to no gap there, so that correction is rough. With unscreened exchange a metal's shear constants may be further off.", "Elastic constants in GPa (atoms relaxed under strains of about 2%): C₁₁ = 501, C₁₂ = 215, C₄₄ = 224.", "A polycrystal, by Hill's mean: bulk modulus 310 GPa, shear modulus 187 GPa, Young's modulus 467 GPa, Poisson's ratio 0.25.", "With 4,913 k-points on the coarse mesh in place of 3,375, the bulk and shear moduli are 311 and 181 GPa, and single strains' stiffnesses move by up to 6%.", "Held at the hybrid's lattice and not its own, and with its atoms relaxed, r²SCAN gives a bulk modulus of 327 GPa and a shear modulus of 179 GPa."], "on_the_method": {"caveats": ["With 4,913 k-points on the coarse mesh in place of 3,375, the bulk and shear moduli are 311 and 181 GPa, and single strains' stiffnesses move by up to 6%."]}}, "run_times": {"this_calculation": ["r²SCAN relaxation in a fixed cell for the elastic constants (1 atom, 31×31×31 k-mesh, 1 step): 5 s on 4 vCPUs (Intel Xeon).", "r²SCAN relaxation in a fixed cell for the elastic constants, 2 runs (1 atom, 31×31×31 k-mesh, 1 step): 7 to 10 s each on 16 vCPUs (AMD EPYC).", "r²SCAN0 relaxation in a fixed cell for the elastic constants, 2 runs (1 atom, 15×15×15 k-mesh, 1 step): 87 s to 2.6 min each on 16 vCPUs (AMD EPYC).", "r²SCAN single point for the elastic constants, 6 runs (1 atom): from 3 s (15×15×15 k-mesh) to 21 s (31×31×31 k-mesh) on 4 vCPUs (Intel Xeon), summing to 55 s.", "r²SCAN0 single point for the elastic constants, 2 runs (1 atom, 17×17×17 k-mesh): 80 to 84 s each on 16 vCPUs (AMD EPYC).", "Together these used 2.0 vCPU-hours."]}}